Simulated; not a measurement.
{"formula": "Yb2PdWO6", "space_group": "C2/m", "property": "Bader charges", "method": {"name": "r²SCAN+U (U = 3 eV on W), with Bader's analysis of the density", "program": "our DFT code", "known_error": "In our tests on over 100 crystals, our DFT code's and VASP's mean charges of an element differed by 0.01 e in the median, and by about 0.3 e at most, in perchlorates, where our DFT code's match a calculation with all the electrons."}, "notes": ["A Bader charge is not an oxidation state: in a salt it's usually smaller, and in an alloy it also counts how the atoms share the space.", "Our own script averages the atoms' charges, and gives any maximum of the density on a bond between two like atoms of a non-metal or metalloid to those atoms.", "Electrons between the atoms, as in an electride, count as an atom's unless the density has a maximum there.", "The values leave out spin–orbit coupling.", "The remaining notes are on the crystal's structure and ground state.", "r²SCAN binds trivalent Yb too weakly, by about 0.6 eV for each Yb atom beyond its usual error, and divalent YbCl₂ by 0.4, in our tests against measurement. It also puts Yb's filled 4f levels too high, which narrows the gap of a compound of divalent Yb or closes it.", "r²SCAN+U can choose the wrong magnetic order, or give one to a crystal that really has none."], "caution": "The crystal's structure or ground state is in some doubt; see the notes after the results.", "values": {"mean_charges_e": {"Yb": 1.93, "Pd": 0.59, "W": 3.15, "O": -1.27}, "mean_basin_volumes_Å3": {"Yb": 13.6, "Pd": 18.4, "W": 8.5, "O": 12.7}}, "structure": {"cell": {"a": 10.052, "b": 5.398, "c": 5.175, "beta": 112.12}, "sites": [["Yb", "4i", 0.2357, 0, 0.7136], ["Pd", "2a", 0, 0, 0], ["W", "2d", 0, 0.5, 0.5], ["O", "4i", 0.3328, 0, 0.1704], ["O", "8j", 0.0935, 0.2532, 0.353]], "relaxed_in": "r²SCAN+U (U = 3 eV on W)", "starting_structure": "a calculated one from the Alexandria database"}, "ground_state": {"method": "r²SCAN+U", "program": "our DFT code", "energy_above_hull_meV_per_atom": 244, "magnetic_order": "ferromagnetic", "kind_of_order_is_decided_in_this_method": false}, "notes_on_the_results": {"notes": ["The remaining notes are on the crystal's structure and ground state.", "The magnetic order is undecided, since the lowest states are too close to rank with confidence.", "The crystal comes out as a metal with its U, which suits insulators: a U favours moments, and an order of charges or orbitals that would open a gap can be missed."]}, "run_times": {"this_property": ["Our DFT code, r²SCAN+U single point with Bader charges (10 atoms, 810 k-points, spin-polarised): 3.3 min on 16 vCPUs (Intel Xeon)."]}}